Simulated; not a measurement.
{"formula": "Ag2Al", "space_group": "P2_1/m", "property": "plasma frequency and Fermi velocity", "method": {"name": "r²SCAN", "program": "The DFT code and BoltzTraP2 26.3.1", "known_error": "In our tests on 28 metals, its plasma frequencies missed the measured ones by 13% in the median and were mostly too high, most of all in the magnets Fe and FeSn, at 1.7 and 2.6 times the measured."}, "notes": ["BoltzTraP2 interpolated the bands from 1474 irreducible k-points. The sums over the Fermi surface are at 300 K, without spin–orbit coupling. The plasma frequency is Drude's, unscreened. All electrons are taken to have one mean free path λ, which isn't calculated. Correlations that make electrons heavier are left out."], "values": {"plasma_frequency_eV": 6.57, "rms_fermi_velocity_1e5_m_per_s": 10.7, "resistivity_times_mean_free_path_1e-16_ohm_m2": 12.8, "lowest_plasma_frequency_eV": 6.35, "highest_plasma_frequency_eV": 6.73, "resistivity_times_mean_free_path_along_best_axis_1e-16_ohm_m2": 12.1, "resistivity_times_mean_free_path_along_worst_axis_1e-16_ohm_m2": 14.3}, "structure": {"cell": {"a": 4.791, "b": 3.002, "c": 7.223, "beta": 106.97}, "sites": [["Ag", "2e", 0.0298, 0.25, 0.3383], ["Ag", "2e", 0.2562, 0.25, 0.0074], ["Al", "2e", 0.482, 0.25, 0.6716]], "relaxed_in": "r²SCAN", "starting_structure": "a calculated one from the Alexandria database"}, "ground_state": {"method": "r²SCAN", "program": "dft", "energy_above_hull_meV_per_atom": 11, "magnetic_order": "none"}, "notes_on_the_results": {"notes": ["The plasma frequency is 6.73 eV at 5° from a, 6.64 along b and 6.35 at 5° from the normal to the ab plane, with a root mean square of 6.57. On their own k-mesh, these sums have 0.24 states per eV and atom at the Fermi level.", "The resistivity times λ is 12.1 × 10⁻¹⁶ Ω m² at 4° from a, 12.2 along b and 14.3 at 4° from the normal to the ab plane, with a harmonic mean of 12.8.", "The remaining notes are on the crystal's structure and ground state.", "Another structure of this formula, one built by analogy with a form of Ag₂Ga, in space group P-62m, lies 9 meV per atom below the crystal."]}, "run_times": {"this_property": ["r²SCAN single point with band energies (6 atoms, 432 k-points, bands at 198 k-points): 33 s on 4 vCPUs (Intel Xeon).", "r²SCAN single point with band energies, 4 runs (6 atoms, 432 k-points): from 6 s (bands at 320 k-points) to 11 s (bands at 1,474 k-points) on 16 vCPUs (AMD EPYC), summing to 32 s.", "BoltzTraP2, band interpolation and Boltzmann transport, 3 runs (6 atoms, 3 bands): from 7 s (198 irreducible k-points) to 12 s (1,474 irreducible k-points) on 4 vCPUs (Intel Xeon), summing to 27 s.", "Together these used 13 vCPU-minutes."]}}